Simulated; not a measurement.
{"formula": "SnGeS2", "space_group": "P2_1/m", "property": "refractive index and optical absorption", "method": {"name": "r²SCAN+rVV10 by independent particles, moved to HSE06's gap, without excitons, local fields, phonons or spin–orbit coupling", "program": "dft", "known_error": "In our tests on 54 crystals with direct gaps over 1.2 eV, it missed the refractive index measured below the gap by 3% on average, while Abbe numbers were about a quarter too high, and absorption near the edge was often only half the measured."}, "notes": ["Local fields would lower the index and the absorption most for light polarised perpendicular to its layers. In our tests on four layered semiconductors, that index less the one within the layers was 0.2 to 0.6 too high, so a large birefringence may be half the real one, and a small one many times too small or of the wrong sign.", "The onsets share the error of HSE06's gap. In our tests on 150 semiconductors to which it gave 1 to 4 eV, HSE06 missed the measured gap by 0.3 eV on average, and was up to about 1 eV too narrow in ionic ones.", "Coordinates of k are in the reciprocal axes of the conventional cell."], "caution": "Some of these results are doubtful; see the notes after them.", "structure": {"cell": {"a": 4.435, "b": 3.782, "c": 10.923, "beta": 90.21}, "sites": [["Sn", "2e", 0.1211, 0.25, 0.1258], ["Ge", "2e", 0.3606, 0.25, 0.6179], ["S", "2e", -0.0091, 0.25, 0.3589], ["S", "2e", 0.4813, 0.25, 0.8371]], "relaxed_in": "r²SCAN+rVV10", "starting_structure": "a calculated one from the Open Quantum Materials Database"}, "values": {"refractive_index_at_long_wavelengths": 3.37, "electronic_permittivity": 11.4, "refractive_index_at_589_nm": 4.14, "refractive_index_at_589_nm_by_polarisation": {"at 15° from a": 3.97, "at 16° from c": 4.17, "along b": 4.26}, "birefringence_at_long_wavelengths": 0.178, "birefringence_at_589_nm": 0.289, "abbe_number": null, "onset_of_direct_absorption_at_1_per_μm_eV": 1.64, "onset_above_band_gap_eV": 0.49, "onset_of_direct_absorption_at_10_per_μm_eV": 2.2, "direct_absorption_at_589_nm_per_μm": 7.8, "efficiency_of_an_ideal_solar_cell_0.5_μm_thick_by_direct_absorption_percent": 19.2}, "ground_state": {"method": "r²SCAN+rVV10", "program": "dft", "energy_above_hull_meV_per_atom": 30, "magnetic_order": "none"}, "notes_on_the_results": {"notes": ["Every transition is moved up by 0.30 eV, which makes the least direct gap 1.53 eV, as in HSE06. The band gap in HSE06 is 1.15 eV, and without phonons nothing is absorbed between the two.", "The transition across r²SCAN+rVV10's least direct gap, at the zone-boundary point k = (0.5, 0, −0.5), is allowed: its Kane energy 2|p|²/m is 1.17 eV, as a mean over polarisations.", "Some polarisation reaches 1 per μm at 1.55 eV, and at 1.86 eV all of them do, a spread of 0.31 eV. The first polarisation lies nearly perpendicular to the ab plane and the last along b, 90° apart.", "Up to 9 eV, the mean ε₂, smoothed by 0.1 eV, has peaks of 14 at 3.2 eV and 17 at 4.6 eV.", "Light of 589 nm lies above the direct gap, so the index there is the real part of a complex one, which we haven't tested and which can change fast with the wavelength. The mean index rises by 0.2943 from 656 to 486 nm, for an Abbe number of 10.7, which doesn't count, since the crystal absorbs at or near those wavelengths.", "Sunlight (AM1.5G) offers 42.6 mA/cm² above the band gap of 1.15 eV, of which a film 500 nm thick on a mirror, with no reflection at its front, absorbs 24.8 by direct transitions. With only the radiative loss of a perfect absorber with that gap, a film's efficiency would be 19.2%. With so indirect a gap a real film also absorbs with a phonon's help, as silicon does, and could be far more efficient.", "The remaining notes are on the crystal's structure and ground state.", "Another structure of this formula, one from OQMD in space group Pmc2_1, lies 10 meV per atom below the crystal.", "At its size, the gap in r²SCAN+rVV10 is typically 20 to 40% too narrow, by our tests, and can be under half the real one."]}, "run_times": {"this_property": ["HSE06 single point with band energies (8 atoms, 96 k-points, bands at 3 k-points): 16 s on 16 vCPUs (AMD EPYC).", "r²SCAN+rVV10 single point with independent-particle optics (8 atoms, 100 k-points, 50-point k-mesh for the optics, 75 bands, k·p interpolation between the k-points): 30 s on 4 vCPUs (AMD EPYC).", "r²SCAN+rVV10 single point with independent-particle optics (8 atoms, 100 k-points, 1 k-point for the optics, 13 empty bands): 16 s on 4 vCPUs (AMD EPYC).", "Together these used 7.3 vCPU-minutes."]}}